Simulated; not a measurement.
{"formula": "Ca4Bi2O9", "space_group": "P-3c1", "property": "elastic stiffness", "method": {"name": "r²SCAN, from the stresses under strains of about 1% with the atoms relaxed, at 0 K", "program": "dft", "known_error": "In our tests of r²SCAN on semiconductors and insulators without moments, the bulk modulus was typically 6% from the measured one (167 crystals), and the shear modulus 4%, mostly too high (57)."}, "notes": ["The constants are the independent ones, in Voigt's notation, with x along a and y in the plane of a and b.", "The first three moduli are a polycrystal's, as Hill's means of Reuss's and Voigt's bounds, and they give the sound speeds and the Debye temperature. The hydrostatic bulk modulus is a single crystal's, in the limit of zero pressure. The minimum conductivity is Cahill's estimate of what vibrations alone would carry in the same solid fully disordered, at high temperature, and isn't the crystal's.", "An elastically stable crystal can still have unstable vibrations.", "The values leave out spin–orbit coupling.", "The remaining notes are on the crystal's structure and ground state.", "The gap in r²SCAN is typically 20 to 30% too narrow, by our tests."], "structure": {"cell": {"a": 5.753, "c": 15.122}, "sites": [["Ca", "4d", "1/3", "2/3", 0.0227], ["Ca", "4d", "1/3", "2/3", 0.3075], ["Bi", "4c", 0, 0, 0.1451], ["O", "6f", 0.2689, 0, 0.25], ["O", "12g", 0.0387, 0.3432, 0.9125]], "relaxed_in": "r²SCAN", "starting_structure": "a calculated one from the Alexandria database"}, "values": {"bulk_modulus_GPa": 110, "shear_modulus_GPa": 50.4, "young_modulus_GPa": 131, "poisson_ratio": 0.3, "elastically_stable": true, "elastic_constants_GPa": {"C11": 195, "C12": 96.9, "C13": 67.7, "C33": 154, "C44": 50.6, "C14": 5.0}, "density_g_per_cm3": 5.53, "hydrostatic_bulk_modulus_GPa": 109, "bulk_modulus_bounds_GPa": [109, 112], "shear_modulus_bounds_GPa": [50.0, 50.8], "universal_anisotropy_index": 0.11, "bulk_over_shear_modulus": 2.19, "young_moduli_along_x_y_z_GPa": [137, 137, 122], "linear_compressibilities_along_x_y_z_per_TPa": [2.41, 2.41, 4.38], "longitudinal_sound_speed_km_per_s": 5.66, "transverse_sound_speed_km_per_s": 3.02, "mean_sound_speed_km_per_s": 3.37, "debye_temperature_K": 412, "minimum_lattice_thermal_conductivity_W_per_m_K": 1.1}, "ground_state": {"method": "r²SCAN", "program": "dft", "energy_above_hull_meV_per_atom": 7, "magnetic_order": "none"}, "notes_on_the_results": {"notes": ["The remaining notes are on the crystal's structure and ground state.", "The crystal lies 7 meV per atom above another structure of this formula, one built by analogy with a form of Ca₄Nb₂O₉, in space group P2_1/c."]}, "run_times": {"this_property": ["r²SCAN relaxation in a fixed cell for the elastic constants, 5 runs (30 atoms, 50 k-points): from 11 s (4 steps) to 23 s (5 steps) on 16 vCPUs (AMD EPYC), summing to 95 s."]}}